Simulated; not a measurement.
{"formula": "C7H10N2O2", "space_group": "P-1", "property": "effective masses", "method": {"name": "r²SCAN+rVV10 without spin–orbit coupling or phonons, as the bare bands' conductivity masses, averaged over each edge's carriers at 300 K", "program": "The DFT code and BoltzTraP2 26.3.1"}, "notes": ["A carrier's mass is the harmonic mean over directions.", "The distance to the next band is the least at one k-point, among the states within 0.1 eV of the edge.", "Coordinates of k are in the reciprocal axes of the conventional cell.", "The remaining notes are on the crystal's structure and ground state.", "In a crystal of molecules, the gap in r²SCAN+rVV10 was typically 35 to 45% narrower than by G₀W₀ in our tests."], "structure": {"cell": {"a": 7.17, "b": 7.59, "c": 7.885, "alpha": 107.25, "beta": 116.01, "gamma": 98.63}, "sites": [["C", "2i", 0.014, 0.2727, 0.0088], ["C", "2i", 0.0405, 0.1306, 0.8631], ["C", "2i", 0.0991, 0.186, 0.4369], ["C", "2i", 0.1282, 0.0335, 0.2898], ["C", "2i", 0.2483, 0.6272, 0.8906], ["C", "2i", 0.3746, 0.9292, 0.1812], ["C", "2i", 0.4861, 0.7562, 0.5343], ["H", "2i", 0.0724, 0.8545, 0.6055], ["H", "2i", 0.0942, 0.5126, 0.7705], ["H", "2i", 0.1482, 0.3278, 0.4333], ["H", "2i", 0.2023, 0.1521, 0.8826], ["H", "2i", 0.2005, 0.1992, 0.5945], ["H", "2i", 0.3224, 0.7014, 0.8252], ["H", "2i", 0.3614, 0.5646, 0.9795], ["H", "2i", 0.3321, 0.7848, 0.4962], ["H", "2i", 0.4942, 0.6447, 0.5962], ["H", "2i", 0.4952, 0.7039, 0.3955], ["O", "2i", 0.163, 0.4187, 0.1573], ["O", "2i", 0.441, 0.0464, 0.7951], ["N", "2i", 0.2002, 0.7662, 0.0251], ["N", "2i", 0.3327, 0.0632, 0.3114]], "relaxed_in": "r²SCAN+rVV10", "starting_structure": "a measured one from the Crystallography Open Database"}, "values": {"electron_mass_mₑ": 6.0, "electron_masses_by_direction_mₑ": {"at 18° from the normal to the ab plane": 3.4, "at 21° from [1−10]": 8.4, "at 19° from [01−1]": 11}, "electron_density_of_states_mass_mₑ": 5.6, "effective_density_of_conduction_states_at_300_K_per_cm3": 3.3e+20, "conduction_bottom_at": "zone-boundary point k = (0, 0.5, −0.5)", "distance_to_the_next_conduction_band_eV": 0.2, "hole_mass_mₑ": 7.0, "hole_masses_by_direction_mₑ": {"along c": 4.1, "at 22° from the normal to the bc plane": 9.9, "at 12° from [1−10]": 12}, "hole_density_of_states_mass_mₑ": 8.7, "effective_density_of_valence_states_at_300_K_per_cm3": 6.4e+20, "valence_top_at": "near k = (0.39, 0.33, −0.53)", "distance_to_the_next_valence_band_eV": 0.03}, "ground_state": {"method": "r²SCAN+rVV10", "program": "dft", "energy_above_hull_meV_per_atom": 139, "magnetic_order": "none"}, "notes_on_the_results": {"notes": ["The remaining notes are on the crystal's structure and ground state.", "Its volume ends 9% smaller than in the measured structure from which it began. The calculation leaves out thermal and zero-point expansion."], "on_the_method": {"known_error": "We have no test on crystals of molecules or on bands as narrow as its electrons' and holes', whose masses depend strongly on the functional, and whose real carriers often hop as small polarons."}}, "run_times": {"this_property": ["r²SCAN+rVV10 single point with band energies, 5 runs (42 atoms, 36 k-points): from 9 s (bands at 1 k-point) to 44 s (bands at 320 k-points) on 16 vCPUs, summing to 1.9 min.", "BoltzTraP2, band interpolation and Boltzmann transport (42 atoms, 4 bands, 358 irreducible k-points): 3 s on 4 vCPUs (AMD EPYC).", "Together these used 30 vCPU-minutes."]}}